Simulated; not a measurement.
{"formula": "ScZr2Co3", "space_group": "P-3m1", "property": "relaxed structure and formation energy", "method": {"name": "r²SCAN", "program": "dft", "known_error": "On magnetic metals in our tests, it missed measured formation enthalpies by 0.08 eV per atom and volumes by 2% on average. Its competing phases and elements may have used any of our builds. Put on one zero, their energies agreed within 0.13 meV per atom in nine of ten, but about one magnetic run in fifty ended in another state."}, "notes": ["A learned potential took the relaxation's first steps, and DFT finished it. No distortion of lower symmetry was looked for, except any that an order of spins or orbitals brings, so the crystal may be unstable against one.", "The hull is built from a list of measured and predicted phases of these elements, in the same method. Most of those were relaxed by a learned potential and then loosely by DFT, which in a few left the potential's cell as it was.", "In our tests the cohesive energies of 22 transition metals missed by 0.4 eV per atom on average, and a compound carries its elements' errors in proportion.", "The states at the Fermi level are averaged over about 0.1 eV.", "A label such as Zr1 counts that element's sites, in the structure's order.", "The formation energy is relative to hcp Sc (ferromagnetic in r²SCAN, unlike the real metal; the moments lower that metal by about 40 meV per Sc atom), ω-Zr (lower in r²SCAN than its usual form) and ferromagnetic fcc Co (lower in r²SCAN than its usual form).", "Our list of phases has no other structure of this formula, so none was compared.", "r²SCAN puts the magnetic metals Cr, Fe and Co too low in energy beside many of their compounds, so one that has been made can seem unstable, most of all where that element is among its competing phases. In our tests, the formation energies of CoSb, Co₂P, Zr₂Co, HfCo₂, FeGe, FeSi and Cr₃Si lay about 0.1 to 0.2 eV per atom above measured ones, but those of Pt's alloys with Cr or Fe (CrPt₃, FePt, FePt₃ and Fe₃Pt) lay about as far below.", "r²SCAN can give a metal moments that are too large, or that the real one lacks, and can choose the wrong order."], "structure": {"cell": {"a": 4.508, "c": 11.044}, "sites": [["Sc", "2d", "1/3", "2/3", 0.1648], ["Zr", "1a", 0, 0, 0], ["Zr", "1b", 0, 0, 0.5], ["Zr", "2d", "1/3", "2/3", 0.6714], ["Co", "2c", 0, 0, 0.2518], ["Co", "2d", "1/3", "2/3", 0.419], ["Co", "2d", "1/3", "2/3", 0.9174]], "relaxed_in": "r²SCAN", "before_relaxation": {"source": "a calculated one from the Alexandria database", "space_group": "P-3m1", "cell": {"a": 4.493, "c": 10.998}, "sites": [["Sc", "2d", "1/3", "2/3", 0.165], ["Zr", "1a", 0, 0, 0], ["Zr", "1b", 0, 0, 0.5], ["Zr", "2d", "1/3", "2/3", 0.6714], ["Co", "2c", 0, 0, 0.2514], ["Co", "2d", "1/3", "2/3", 0.4192], ["Co", "2d", "1/3", "2/3", 0.9175]]}}, "values": {"formation_energy_eV_per_atom": -0.339, "energy_above_hull_meV_per_atom": 0, "cohesive_energy_eV_per_atom": 5.27, "band_gap_eV": 0.0, "states_at_fermi_level_per_eV_per_atom": 0.42, "unenhanced_sommerfeld_coefficient_mJ_per_K2_per_mol_of_atoms": 0.99, "density_g_per_cm3": 6.91, "volume_Å3_per_atom": 16.2, "magnetic_order": "ferromagnetic", "kind_of_order_is_decided_in_this_method": true, "net_moment_μB_per_formula_unit": 2.2, "dimensions_of_bonding": 3, "is_polar": false, "nearest_neighbours_Å": {"Zr–Co": 2.72, "Sc–Co": 2.73}, "neighbours": {"Sc": "8 Co at 2.73 to 2.81 Å and 6 Zr (3 at 3.17 and 3 at 3.18 Å)", "Zr1": "8 Co (6 at 2.76 and 2 at 2.78 Å) and 6 Sc at 3.18 Å", "Zr2": "8 Co (2 at 2.74 and 6 at 2.75 Å) and 6 Zr at 3.22 Å", "Zr3": "8 Co (1 at 2.72, 3 at 2.74 and 4 at 2.79 Å), 3 Sc at 3.17 Å and 3 Zr at 3.22 Å", "Co1": "5 Zr (4 at 2.74 and 1 at 2.78 Å), 3 Sc at 2.77 Å and 6 Co (3 at 3.19 and 3 at 3.20 Å)", "Co2": "7 Zr (3 at 2.75 and 4 at 2.79 Å), 1 Sc at 2.81 Å and 6 Co (3 at 3.16 and 3 at 3.19 Å)", "Co3": "4 Zr (1 at 2.72 and 3 at 2.76 Å), 4 Sc (1 at 2.73 and 3 at 2.76 Å) and 6 Co (3 at 3.18 and 3 at 3.20 Å)"}, "lowest_mixture_of_other_formulas": [{"formula": "ScZrCo2", "space_group": "Fm-3m", "share_of_atoms": 0.667, "formation_energy_eV_per_atom": -0.344, "structure_is_from": "the Materials Project"}, {"formula": "ZrCo", "space_group": "Pm-3m", "share_of_atoms": 0.333, "formation_energy_eV_per_atom": -0.318, "structure_is_from": "the Materials Project"}], "energy_above_that_mixture_meV_per_atom": -4}, "notes_on_the_results": {"notes": ["The relaxed crystal is itself among the listed phases, one from Alexandria."]}, "run_times": {"relaxation_and_ground_state": ["The learned potential PET-OMat, first guess at the structure, which DFT may not use (12 atoms): 8 s on 4 vCPUs (AMD EPYC).", "r²SCAN single point, 10 runs (12 atoms): from 11 s (243 k-points, light settings) to 29 s (243 k-points, spin-polarised, light settings) on 4 vCPUs (AMD EPYC), summing to 3.6 min.", "r²SCAN single point, 28 runs (spin-polarised): from 16 s (24 atoms, 144 k-points, light settings) to 2.3 min (48 atoms, 120 k-points) on 16 vCPUs, summing to 17 min.", "r²SCAN relaxation, 5 runs (spin-polarised): from 15 s (12 atoms, 243 k-points, 5 steps) to 2.7 min (48 atoms, 48 k-points, 5 steps) on 16 vCPUs, summing to 7.2 min.", "r²SCAN single point, 2 runs (spin-polarised, light settings): 2.2 min (12 atoms, 243 k-points) and 4.0 min (24 atoms, 144 k-points) on 16 vCPUs (AMD EPYC).", "r²SCAN single point with band energies (12 atoms, 605 k-points, bands at 139 k-points, spin-polarised): 35 s on 16 vCPUs (AMD EPYC).", "Together these used 8.5 vCPU-hours."]}}